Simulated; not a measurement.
{"formula": "SrLa3Sb3", "space_group": "P2_13", "property": "electric field gradients and quadrupole couplings", "method": {"name": "r²SCAN+rVV10", "program": "dft", "known_error": "In our tests on 74 crystals, none a known magnet or with a U, 83 quadrupole couplings lay typically 10% from the measured ones, but small ones can be far off, and in four salts with nearly degenerate d orbitals Fe's Mössbauer splittings were mostly 1.6 to 3 times too large."}, "notes": ["The gradients are for atoms at rest. Vzz is the tensor's principal value of largest size. A coupling is the size of eQVzz/h, for the isotope's tabulated quadrupole moment Q (Stone, IAEA, INDC(NDS)-0833, 2021). A site's number counts its element's sites in the structure's order.", "Spin–orbit coupling is left out, which can move the gradients at and beside Sb. In our tests it moved some heavy elements' by next to nothing, and Bi's in Bi₂Se₃ by over half.", "The gradients are those of the magnetic state, whose order, uneven filling of the orbitals or slight distortion can give a site a gradient or an asymmetry that the structure's symmetry forbids. Where it makes a site's atoms differ, the largest is given. An NQR line leaves out the hyperfine field of that order, which would split it."], "caution": "Some of these results are doubtful; see the notes after them.", "structure": {"cell": {"a": 9.756}, "sites": [["Sr", "4a", 0.3197, 0.3197, 0.3197], ["La", "4a", 0.0709, 0.0709, 0.0709], ["La", "4a", 0.5708, 0.5708, 0.5708], ["La", "4a", 0.8219, 0.8219, 0.8219], ["Sb", "12b", 0.0035, 0.7493, 0.127]], "relaxed_in": "r²SCAN+rVV10", "starting_structure": "a calculated one from the Alexandria database"}, "values": {"sites": {"Sr": {"Vzz_1e21_V_per_m2": -2.19, "asymmetry": 0.0, "isotope": "87Sr", "quadrupole_coupling_size_MHz": 16.2, "highest_NQR_line_MHz": 2.69}, "La1": {"Vzz_1e21_V_per_m2": -3.57, "asymmetry": 0.0, "isotope": "139La", "quadrupole_coupling_size_MHz": 17.8, "highest_NQR_line_MHz": 3.81}, "La2": {"Vzz_1e21_V_per_m2": -2.73, "asymmetry": 0.0, "isotope": "139La", "quadrupole_coupling_size_MHz": 13.6, "highest_NQR_line_MHz": 2.92}, "La3": {"Vzz_1e21_V_per_m2": -5.56, "asymmetry": 0.0, "isotope": "139La", "quadrupole_coupling_size_MHz": 27.7, "highest_NQR_line_MHz": 5.94}, "Sb": {"Vzz_1e21_V_per_m2": 6.96, "asymmetry": 0.14, "Vzz_axis": "along ⟨100⟩", "isotope": "121Sb", "quadrupole_coupling_size_MHz": 91.4, "highest_NQR_line_MHz": 27.3}}}, "ground_state": {"method": "r²SCAN+rVV10", "program": "dft", "energy_above_hull_meV_per_atom": 32, "magnetic_order": "ferromagnetic"}, "notes_on_the_results": {"notes": ["Among the atoms of Sb, Vzz lies along 12 different directions.", "By Löwdin's projections, Sb's p orbital along the axis of Vzz holds 1.27 electrons, and the two across it 1.29 each on average. These counts move charge from anions to cations, so they compare only between sites with like neighbours, and to about 0.03 electron. In our tests an imbalance of under 0.2 electron followed the gradient poorly.", "At Sr, La1, La2 and La3, a coarser mesh of k-points may change the gradient by up to a quarter, or by 0.04 × 10²¹ V/m² where it is small.", "The remaining notes are on the crystal's structure and ground state.", "DFT often gives a metal weak moments that the real one lacks, so this one's may not be real."]}, "run_times": {"this_property": ["r²SCAN+rVV10 single point with electric field gradients, 2 runs (28 atoms, spin-polarised): 3.0 min (108 k-points) and 4.0 min (54 k-points) on 16 vCPUs (Intel Xeon).", "r²SCAN+rVV10 single point (28 atoms, 5×5×5 k-mesh, spin-polarised): 5.9 min on 16 vCPUs (Intel Xeon).", "Together these used 3.5 vCPU-hours."]}}